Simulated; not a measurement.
{"formula": "KAg2ScCl6", "space_group": "R3", "property": "relaxed structure and formation energy", "method": {"name": "r²SCAN+rVV10", "program": "dft"}, "notes": ["A learned potential took the relaxation's first steps, and DFT finished it. No distortion of lower symmetry was looked for, except any that an order of spins or orbitals brings, so the crystal may be unstable against one.", "The hull is built from a list of measured and predicted phases of these elements, in the same method. Most of those were relaxed by a learned potential and then loosely by DFT, which in a few left the potential's cell as it was.", "In our tests the cohesive energies of 22 transition metals missed by 0.4 eV per atom on average, and a compound carries its elements' errors in proportion.", "A label such as Ag1 counts that element's sites, in the structure's order.", "The formation energy is relative to bcc K, fcc Ag, hcp Sc (ferromagnetic in r²SCAN+rVV10, unlike the real metal; the moments lower that metal by about 40 meV per Sc atom) and Cl₂ molecules.", "Our list of phases has no other structure of this formula, so none was compared.", "r²SCAN+rVV10 puts Cu's and Ag's filled d levels too high, so such a compound's gap is typically 1 to 2 eV too narrow, and can close."], "structure": {"cell": {"a": 6.856, "c": 18.675}, "sites": [["K", "3a", 0, 0, 0], ["Ag", "3a", 0, 0, 0.189], ["Ag", "3a", 0, 0, 0.7115], ["Sc", "3a", 0, 0, 0.517], ["Cl", "9b", 0.0008, 0.3064, 0.4433], ["Cl", "9b", 0.0738, 0.714, 0.2662]], "relaxed_in": "r²SCAN+rVV10", "before_relaxation": {"source": "a calculated one from the Alexandria database", "space_group": "R3", "cell": {"a": 7.01, "c": 18.987}, "sites": [["K", "3a", 0, 0, 0], ["Ag", "3a", 0, 0, 0.1974], ["Ag", "3a", 0, 0, 0.7131], ["Sc", "3a", 0, 0, 0.5143], ["Cl", "9b", 0.0013, 0.3051, 0.4433], ["Cl", "9b", 0.0749, 0.7065, 0.2637]]}}, "values": {"formation_energy_eV_per_atom": -1.715, "energy_above_hull_meV_per_atom": 40, "cohesive_energy_eV_per_atom": 3.65, "band_gap_eV": 2.84, "gap_is_direct": false, "least_direct_gap_eV": 2.87, "density_g_per_cm3": 3.36, "volume_Å3_per_atom": 25.34, "magnetic_order": "none", "dimensions_of_bonding": 3, "is_polar": true, "nearest_neighbours_Å": {"Sc–Cl": 2.5, "Ag–Cl": 2.67, "K–Cl": 2.98}, "neighbours": {"K": "6 Cl (3 at 2.98 and 3 at 3.15 Å) [KCl₆ octahedron, angles 82 to 104°]", "Ag1": "6 Cl (3 at 2.68 and 3 at 2.81 Å) [AgCl₆ octahedron, angles 77 to 96°]", "Ag2": "6 Cl (3 at 2.67 and 3 at 2.87 Å) [AgCl₆ octahedron, angles 73 to 101°]", "Sc": "6 Cl (3 at 2.50 and 3 at 2.51 Å) [ScCl₆ octahedron, angles 86 to 95°]", "Cl1": "1 Sc at 2.51 Å, 2 Ag at 2.67 and 2.81 Å and 1 K at 3.15 Å", "Cl2": "1 Sc at 2.50 Å, 2 Ag at 2.68 and 2.87 Å and 1 K at 2.98 Å"}, "shortest_distances_of_other_pairs_Å": {"K–Ag": 3.53, "Ag–Sc": 3.63}, "lowest_mixture_of_other_formulas": [{"formula": "K2AgScCl6", "space_group": "P2_1/c", "share_of_atoms": 0.5, "formation_energy_eV_per_atom": -2.101, "structure_is_from": "Alexandria"}, {"formula": "AgCl", "space_group": "Fm-3m", "share_of_atoms": 0.3, "formation_energy_eV_per_atom": -0.673, "structure_is_from": "the Materials Project"}, {"formula": "ScCl3", "space_group": "R-3", "share_of_atoms": 0.2, "formation_energy_eV_per_atom": -2.51, "structure_is_from": "the Materials Project"}], "energy_above_that_mixture_meV_per_atom": 40}, "notes_on_the_results": {"notes": ["Through its 6 Cl, Ag1 shares edges with 3 Sc, and corners with 6 Ag (Ag–Cl–Ag 122 to 146°). Through its 6 Cl, Ag2 shares a face with 1 Sc, and corners with 6 Ag (Ag–Cl–Ag 122 to 146°) and 3 Sc. Through its 6 Cl, Sc shares a face with 1 Ag, edges with 3 Ag, and corners with 3 Ag. That count leaves out K.", "No moments survive from a start with parallel spins.", "The band gap is indirect, from the zone-boundary point k = (0, 0.5, 1) to the zone-boundary point k = (0.5, 0, 0.5). The least direct gap lies at the zone-boundary point k = (0, 0.5, 1). Here k is in the reciprocal axes of the conventional cell."], "on_the_method": {"known_error": "On compounds with a large volume per atom in our tests, it missed measured formation enthalpies by 0.06 eV per atom and volumes by 1.7% on average. Its competing phases and elements may have used any of our builds. Put on one zero, their energies agreed within 0.13 meV per atom in nine of ten, but about one magnetic run in fifty ended in another state."}}, "run_times": {"relaxation_and_ground_state": ["The learned potential PET-MAD, first guess at the structure, which DFT may not use (10 atoms): 12 s on 4 vCPUs (AMD EPYC).", "r²SCAN+rVV10 single point, 2 runs (10 atoms): 21 s (196 k-points) and 2.0 min (50 k-points, spin-polarised) on 4 vCPUs (Intel Xeon).", "r²SCAN+rVV10 relaxation (10 atoms, 50 k-points, 6 steps): 9 s on 16 vCPUs (Intel Xeon).", "r²SCAN+rVV10 single point with band energies, 2 runs (10 atoms, 50 k-points): 22 s (bands at 21 k-points) and 30 s (bands at 41 k-points) on 4 vCPUs (Intel Xeon).", "Together these used 16 vCPU-minutes."]}}